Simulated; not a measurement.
{"formula": "BaSr2V2O8", "space_group": "R-3m", "property": "lattice thermal conductivity", "of": {"temperature_K": 300}, "method": {"name": "harmonic phonons by finite displacements in r²SCAN", "program": "Our DFT code for the forces and phonopy 4.13 for the interpolation, with our own scripts for the force constants and sums", "known_error": "In our tests of r²SCAN, 11 of 136 crystals with a measured structure had an imaginary mode, and in 7 crystals whose lowest mode was at 20i to 73i cm⁻¹, VASP's lay within 9 cm⁻¹ of it."}, "notes": ["The remaining notes are on the crystal's structure and ground state.", "In our tests on thirteen oxides of pentavalent V, the gap in r²SCAN was from 13% narrower than the measured one to 30% wider, and more often wider."], "caution": "Some of these results are doubtful; see the notes after them.", "structure": {"cell": {"a": 5.651, "c": 20.487}, "sites": [["Ba", "3a", 0, 0, 0], ["Sr", "6c", 0, 0, 0.2036], ["V", "6c", 0, 0, 0.4091], ["O", "6c", 0, 0, 0.3258], ["O", "18h", 0.164, 0.836, 0.562]], "relaxed_in": "r²SCAN", "starting_structure": "a calculated one, made by putting other elements into a structure from the Materials Project or the Crystallography Open Database and relaxing it with the learned potential PET-OMat"}, "values": {"conductivity_W_per_m_K": null}, "ground_state": {"method": "r²SCAN", "program": "our DFT code", "energy_above_hull_meV_per_atom": 0, "magnetic_order": "none"}, "notes_on_the_results": {"notes": ["No conductivity was calculated, since the Boltzmann equation needs every phonon to be real.", "There are imaginary modes at 2 of the 4 wavevectors that were calculated. The lowest calculated mode is 96i cm⁻¹ at Γ. It has 100% of its kinetic energy on O, and moves the atoms mostly perpendicular to c. O moves furthest. So the crystal would distort at 0 K, unless zero-point motion prevents it. Heat can make such a structure stable, which harmonic phonons can't show."]}, "run_times": {"this_property": ["Our DFT code, r²SCAN single point, 13 runs (13 atoms, 4×4×4 k-mesh): 9 to 28 s each on 4 vCPUs (AMD EPYC), summing to 4.0 min.", "Our DFT code, r²SCAN single point, 32 runs (26 atoms, 32 k-points): 11 to 18 s each on 16 vCPUs (AMD EPYC), summing to 7.3 min.", "Our DFT code, r²SCAN DFPT permittivity and Born charges with their ground state (13 atoms, 4×4×4 k-mesh, further k-points of its own for the field's response): 8 s on 16 vCPUs (AMD EPYC).", "phonopy, phonon spectrum and thermal properties from given force constants (13 atoms): 4 s on 4 vCPUs (AMD EPYC).", "phonopy, phonon density of states from given force constants (13 atoms): 3 s on 4 vCPUs (AMD EPYC).", "Together these used 2.3 vCPU-hours."]}}